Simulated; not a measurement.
{"formula": "C12H10N2S2Sn", "space_group": "P-1", "property": "Mössbauer parameters", "of": {"nucleus": "119Sn"}, "method": {"name": "r²SCAN+rVV10", "program": "dft", "known_error": "In our tests its isomer shifts missed 27 measured ones by 0.12 mm/s on average, and its splittings were typically a quarter off, and too large for tin(II)."}, "notes": ["The parameters are for atoms at rest. Velocities are for the γ ray of 23.87 keV. The splitting has the sign of eQVzz, for the excited level's tabulated quadrupole moment Q of −132 mb (Stone, IAEA, INDC(NDS)-0833, 2021).", "The isomer shift is against CaSnO₃ or SnO₂, from the density at the nucleus by a straight line that is fitted to the measured shifts of 27 sites. How well it ranks similar crystals hasn't been tested.", "Spin–orbit coupling is left out, which can move the gradients at and beside Sn. In our tests it moved some heavy elements' by next to nothing, and Bi's in Bi₂Se₃ by over half.", "The remaining notes are on the crystal's structure and ground state.", "In a crystal of molecules, the gap in r²SCAN+rVV10 was typically 35 to 45% narrower than by G₀W₀ in our tests."], "values": {"sites": {"Sn": {"isomer_shift_mm_per_s": 1.23, "quadrupole_splitting_mm_per_s": 2.55, "Vzz_1e21_V_per_m2": -28.3, "asymmetry": 0.74, "Vzz_axis": "at 28° to its shortest bond (to C)"}}}, "structure": {"cell": {"a": 8.843, "b": 9.154, "c": 9.422, "alpha": 63.1, "beta": 66.73, "gamma": 70.46}, "sites": [["N", "2i", 0.147, 0.4473, 0.027], ["N", "2i", 0.3184, 0.417, 0.2151], ["H", "2i", 0.0119, 0.7893, 0.5286], ["H", "2i", 0.0529, 0.1977, 0.6954], ["H", "2i", 0.1597, 1.02, 0.3277], ["H", "2i", 0.1588, 0.9009, 0.7354], ["H", "2i", 0.2844, 0.1333, 0.05], ["H", "2i", 0.3237, 0.7198, 0.9336], ["H", "2i", 0.3796, 0.8371, 0.0965], ["H", "2i", 0.4073, 0.2473, 0.4976], ["H", "2i", 0.4468, 0.5224, 0.7037], ["H", "2i", 0.4521, 1.0036, 0.3143], ["Sn", "2i", 0.0757, 0.4513, 0.8179], ["C", "2i", 0.1276, 0.1205, 0.7809], ["C", "2i", 0.1392, 0.7805, 0.5238], ["C", "2i", 0.1633, 0.1888, 0.8673], ["C", "2i", 0.1858, 0.9525, 0.8043], ["C", "2i", 0.2173, 0.6398, 0.6318], ["C", "2i", 0.2231, 0.9111, 0.4096], ["C", "2i", 0.2556, 0.0852, 0.9797], ["C", "2i", 0.2777, 0.8505, 0.9167], ["C", "2i", 0.3112, 0.9163, 1.0058], ["C", "2i", 0.3816, 0.6303, 0.6222], ["C", "2i", 0.3864, 0.9017, 0.4018], ["C", "2i", 0.4658, 0.7606, 0.5076], ["S", "2i", 0.1434, 0.4957, 0.3321], ["S", "2i", 0.3201, 0.3933, 0.0599]], "relaxed_in": "r²SCAN+rVV10", "starting_structure": "a measured one from the Crystallography Open Database"}, "ground_state": {"method": "r²SCAN+rVV10", "program": "dft", "energy_above_hull_meV_per_atom": 313, "magnetic_order": "none"}, "notes_on_the_results": {"notes": ["By Löwdin's projections, Sn's valence shell holds 1.09 s and 1.80 p electrons, of which the p orbital along the axis of Vzz holds 0.70 electrons, and the two across it 0.55 each on average. These counts move charge from anions to cations, so they compare only between sites with like neighbours, and to about 0.03 electron. In our tests an imbalance of under 0.2 electron followed the gradient poorly. In a few test crystals an s electron was worth about +3.6 mm/s of shift, and a p electron −0.4."]}, "run_times": {"this_property": ["r²SCAN+rVV10 single point with electric field gradients (54 atoms, 80 k-points): 27 s on 16 vCPUs (AMD EPYC).", "r²SCAN+rVV10 single point (54 atoms, 80 k-points): 46 s on 16 vCPUs (AMD EPYC).", "Together these used 19 vCPU-minutes."]}}